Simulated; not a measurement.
{"formula": "CsPbPO4", "space_group": "Pnma", "property": "spin–orbit splittings at the band edges", "method": {"name": "r²SCAN with spin–orbit coupling", "program": "dft", "known_error": "In our tests on 11 semiconductors with no atom heavier than tellurium, r²SCAN's split-off energies were typically 5% under the measured ones (in Carrier and Wei, arXiv:cond-mat/0403409), while its gaps are usually too narrow, and its spin splittings have had only one test against measurement (Sakano et al., arXiv:1205.3005)."}, "notes": ["The bands, and so the gap, were made self-consistent with spin–orbit coupling, with no atom moved.", "The crystal has an inversion, which with time reversal keeps every level twofold, so no band's spins are split.", "Coordinates of k are in the reciprocal axes of the conventional cell.", "The remaining notes are on the crystal's structure and ground state.", "The gap in r²SCAN is typically 20 to 30% too narrow, by our tests.", "With spin–orbit coupling a gap in r²SCAN is usually too narrow, so it needn't be nearer the real one than the gap without."], "structure": {"cell": {"a": 9.956, "b": 5.672, "c": 9.092}, "sites": [["Cs", "4c", 0.0235, 0.25, 0.1492], ["Pb", "4c", 0.1582, 0.25, 0.593], ["P", "4c", 0.3336, 0.25, 0.9129], ["O", "4c", 0.3981, 0.25, 0.7599], ["O", "4c", 0.4432, 0.25, 0.0351], ["O", "8d", 0.2448, 0.0267, 0.9336]], "relaxed_in": "r²SCAN", "starting_structure": "a calculated one from the Materials Project"}, "values": {"r²SCAN_gap_without_the_coupling_eV": 4.57, "r²SCAN_gap_with_the_coupling_eV": 3.94, "valence_top_at": "near k = (0, 0.5, 0.25)", "conduction_bottom_at": "near k = (0, 0.17, 0)", "valence_spin_splitting_meV": 0, "valence_spin_splitting_coefficient_α_eV_Å": 0, "conduction_spin_splitting_meV": 0, "conduction_spin_splitting_coefficient_α_eV_Å": 0}, "ground_state": {"method": "r²SCAN", "program": "dft", "energy_above_hull_meV_per_atom": 0, "magnetic_order": "none"}, "notes_on_the_results": {"notes": ["Without the coupling, neither edge is a threefold level that lies clear of the other bands, so no split-off energy is given."]}, "run_times": {"this_property": ["r²SCAN+SOC single point with band energies (28 atoms, 24 k-points, with a search for the band edges over many further k-points): 36 s on 16 vCPUs (AMD EPYC)."]}}